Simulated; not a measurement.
{"material": "amorphous SiO₂/largely crystalline HfO₂ with an oxide layer of 50% Lu and 50% Mo", "family": "dipole layers between amorphous silica and largely crystalline hafnia", "design": {"dopant": "Lu", "codopant": "Mo", "share": 50}, "added_cations_1e14_per_cm2": {"Lu": 3.63, "Mo": 3.63}, "method": "Learned potentials made this structure. NEP89 quenched the two films, and PET-MAD relaxed them, and then, with every mass set to 25 u, melted the middle of the stack at 5000 K, held it at 3200 K for 4.5 ps, cooled it to 1400 K in 9 ps and then to 100 K, and relaxed it. r²SCAN at 500 eV (PAW, Γ point, dipole correction) then relaxed it for up to 12 steps, towards 0.12 eV/Å. Atoms tagged 0 stayed where the potentials put them, and those tagged 2 moved as one body. The undoped stacks' and crystalline oxides' values were calculated beforehand in the DFT code, with the same PAW files. A threshold shift is the vacuum step of a blank, which is the same stack with a layer of HfO₂, less this stack's.", "check_against_measurements": "This method missed its check: for six elements, differences between mean shifts were 0.32 V off, where 0.25 was allowed and predicting no change gives 0.44. That supports a large change's direction, and not its size. The other quantities are unchecked. No measured shift was compared for Lu. No measured shift was compared for Mo.", "limits": "There is no silicon channel, gate metal or fixed charge, and the layer was put at the interface by hand. The potentials have no explicit long-range electrostatics. PET-MAD's energies favour large dipoles more than r²SCAN's do, so it probably exaggerates differences between layers. The slab's free faces can set its gap. The melt's height is fixed by an assumed volume for each oxide, which the added thickness mostly repeats.", "note": "This is one small glass. Its step scatters from glass to glass by 0.6 to 1.2 V, depending on the layer, so only the mean of many is a prediction. A state's shares are as the DFT code divides it among the atoms, and another division would give other shares.", "zero_of_the_shifts": "The blank only adds HfO₂ to HfO₂, which should shift nothing, yet its vacuum step lies 0.26 ± 0.05 V from that of the stack with no layer, for an unknown cause. So the zero of these shifts is unsure by about that much, and those from the blank were mostly more negative than the measured ones. This layer's mean shift is negative from the blank and positive from the stack with no layer, so the calculation doesn't show which way it moves a threshold.", "threshold_shift_of_all_cells_V": {"mean": -0.122, "standard_error": 0.081, "cells": 127, "mean_from_the_stack_with_no_layer": 0.147}, "r2SCAN": {"vacuum_step_hafnia_less_silica_eV": -2.123, "slab_gap_eV": 2.379, "highest_filled_state_shares": {"Si": 0.03, "O": 0.93, "Hf": 0.0, "Lu": 0.03, "Mo": 0.0}, "lowest_empty_state_shares": {"Si": 0.0, "O": 0.38, "Hf": 0.04, "Lu": 0.02, "Mo": 0.56}, "threshold_shift_V": 0.328, "largest_force_left_eV_per_angstrom": 0.097, "dopants": {"Lu": {"effective_coordination_number": 5.07, "oxygen_bond_angstrom": 2.218, "share_of_its_oxygens_on_Si": 0.26, "share_of_its_oxygens_on_Hf": 0.47}, "Mo": {"effective_coordination_number": 4.03, "oxygen_bond_angstrom": 1.79, "share_of_its_oxygens_on_Si": 0.12, "share_of_its_oxygens_on_Hf": 0.41}}, "Si_O_Si_bridges": 44, "oxygens_on_one_Si": 8, "O_O_bonds": 0}, "structure_from_the_learned_potentials": {"cell_angstrom": [10.5, 10.5, 30.0], "elements": "Si O O Si O O Si O O O O O O O O O O O Si Si O Si O O O O Si Si O O Si O O Si Si O Si O Si Si O O O O Si Si O O O O O O O Si Si O O O Si Si Si O O Si O O O Si O O O Si O O O O Hf O O O O Hf O O O O Hf O O O O O O Hf O Hf O O Hf O O O O Hf Hf Hf Hf Hf O Hf Hf Hf Hf O Hf Hf Hf O Hf O O O O Hf O Hf O O O O O O O O O O Hf O O Hf O Hf O O Lu Lu O Mo O O Lu O O Mo O O O O O O O O O Mo O O Lu O O Mo", "tags": "00100110100011011001000010011011101100100111100001101101110010010111010111121121111211222212122221221222112121112122112211122111221212221122211211111111111111111111111111", "positions_angstrom": [[9.808, 4.388, 6.073], [6.827, 3.411, 7.867], [9.637, 6.899, 12.046], [0.954, 9.727, 6.52], [6.502, 7.398, 5.524], [5.014, 6.905, 9.871], [3.043, 4.532, 9.324], [2.878, 5.903, 8.429], [8.578, 7.54, 9.852], [0.759, 0.532, 5.535], [5.803, 4.938, 6.076], [9.678, 7.114, 7.528], [1.693, 2.677, 15.085], [3.574, 8.548, 14.743], [9.866, 4.404, 7.688], [3.045, 8.374, 9.195], [9.001, 1.002, 12.051], [4.779, 7.23, 7.362], [6.358, 0.833, 6.508], [7.713, 0.18, 12.726], [8.28, 4.0, 5.679], [10.03, 7.358, 5.965], [0.396, 3.266, 5.58], [7.738, 0.859, 7.407], [6.227, 4.69, 10.236], [0.888, 8.255, 5.839], [6.811, 3.658, 6.27], [9.986, 7.009, 10.482], [2.327, 9.828, 11.237], [4.859, 0.7, 7.225], [10.471, 4.129, 9.198], [2.763, 7.361, 11.685], [5.584, 2.471, 13.005], [3.263, 0.778, 7.659], [5.836, 3.492, 9.191], [3.668, 4.894, 10.83], [3.914, 7.117, 8.705], [10.159, 9.804, 7.542], [5.353, 1.626, 11.607], [6.037, 6.415, 6.72], [4.265, 3.652, 8.686], [1.194, 5.95, 13.618], [5.872, 2.192, 10.168], [1.593, 3.804, 9.265], [5.146, 5.702, 10.94], [0.844, 1.93, 6.385], [7.196, 6.24, 7.878], [6.655, 10.052, 5.527], [10.175, 5.834, 5.399], [0.985, 1.438, 10.974], [10.318, 5.542, 9.954], [2.39, 1.992, 6.948], [0.659, 8.06, 10.208], [2.489, 0.839, 10.75], [7.415, 8.677, 5.922], [6.329, 0.336, 11.83], [9.674, 3.019, 10.117], [3.031, 0.943, 9.233], [9.21, 0.554, 8.054], [8.287, 7.394, 8.297], [9.862, 1.502, 10.747], [6.299, 2.237, 5.664], [8.869, 8.301, 5.277], [2.211, 8.367, 10.597], [10.222, 1.77, 7.585], [7.795, 9.11, 13.084], [7.469, 1.045, 14.12], [6.031, 1.742, 14.399], [7.6, 8.695, 7.564], [9.216, 0.488, 9.646], [2.43, 9.941, 7.189], [10.299, 6.667, 13.495], [2.996, 0.292, 16.522], [8.212, 6.377, 18.66], [7.887, 3.477, 18.05], [6.24, 9.029, 24.711], [8.684, 1.632, 18.167], [9.906, 7.838, 20.99], [2.741, 9.031, 24.713], [3.724, 5.942, 18.694], [9.731, 5.38, 20.861], [9.772, 9.296, 19.636], [4.81, 3.094, 19.458], [4.486, 6.626, 22.709], [1.209, 5.366, 18.932], [5.58, 6.668, 15.301], [4.484, 2.628, 24.285], [9.738, 6.59, 24.67], [0.988, 9.35, 22.9], [2.738, 3.776, 24.723], [4.285, 0.111, 19.075], [6.235, 1.335, 24.656], [0.054, 8.241, 14.166], [2.738, 10.466, 23.18], [0.98, 1.38, 22.7], [6.24, 10.466, 23.183], [4.484, 1.375, 22.7], [5.033, 0.456, 14.755], [9.739, 10.47, 23.186], [9.74, 9.033, 24.718], [0.926, 0.105, 19.08], [4.489, 9.348, 22.894], [7.988, 1.379, 22.704], [4.49, 7.882, 24.29], [0.868, 1.501, 20.566], [5.912, 3.116, 17.655], [0.985, 2.628, 24.29], [2.966, 4.05, 19.153], [6.233, 3.777, 24.713], [1.033, 6.658, 20.63], [8.04, 6.808, 20.638], [2.609, 9.483, 19.235], [7.991, 7.882, 24.29], [3.08, 8.457, 17.544], [6.236, 5.216, 23.189], [2.737, 5.217, 23.195], [4.46, 6.7, 20.497], [9.915, 1.564, 16.604], [0.989, 7.884, 24.295], [9.736, 1.337, 24.661], [3.945, 3.849, 17.078], [2.829, 7.977, 20.59], [6.247, 5.785, 20.992], [9.738, 5.22, 23.196], [7.991, 6.628, 22.708], [2.052, 6.803, 17.591], [9.93, 2.524, 19.498], [6.03, 0.294, 20.941], [7.989, 4.102, 22.903], [7.992, 9.351, 22.898], [2.804, 5.368, 21.021], [2.738, 6.589, 24.666], [9.872, 0.148, 21.068], [2.734, 1.335, 24.651], [0.987, 4.103, 22.908], [6.241, 6.586, 24.661], [6.347, 9.896, 19.152], [2.66, 0.212, 21.042], [4.483, 4.099, 22.898], [7.986, 2.63, 24.29], [9.735, 3.779, 24.722], [4.33, 1.434, 20.613], [2.535, 2.701, 20.613], [0.984, 6.631, 22.712], [9.547, 4.69, 18.716], [6.538, 7.153, 17.386], [8.969, 6.279, 14.348], [9.76, 8.084, 15.807], [0.22, 6.81, 16.623], [3.729, 1.463, 11.596], [3.174, 6.633, 13.5], [6.602, 1.296, 18.22], [2.998, 6.102, 15.917], [0.846, 2.708, 16.54], [0.013, 4.237, 16.731], [1.867, 2.675, 18.06], [10.255, 9.44, 16.683], [8.391, 10.168, 18.426], [6.016, 2.738, 15.666], [4.286, 4.595, 14.214], [5.539, 6.283, 12.402], [6.068, 5.105, 17.101], [7.955, 8.024, 15.98], [4.197, 9.758, 15.886], [5.511, 7.94, 19.278], [7.753, 8.708, 20.167], [7.145, 7.225, 13.67], [0.898, 7.996, 18.971], [5.609, 9.271, 16.997], [4.552, 5.138, 15.813]]}, "structure_after_r2SCAN": {"cell_angstrom": [10.5, 10.5, 30.0], "elements": "Si O O Si O O Si O O O O O O O O O O O Si Si O Si O O O O Si Si O O Si O O Si Si O Si O Si Si O O O O Si Si O O O O O O O Si Si O O O Si Si Si O O Si O O O Si O O O Si O O O O Hf O O O O Hf O O O O Hf O O O O O O Hf O Hf O O Hf O O O O Hf Hf Hf Hf Hf O Hf Hf Hf Hf O Hf Hf Hf O Hf O O O O Hf O Hf O O O O O O O O O O Hf O O Hf O Hf O O Lu Lu O Mo O O Lu O O Mo O O O O O O O O O Mo O O Lu O O Mo", "tags": "00100110100011011001000010011011101100100111100001101101110010010111010111121121111211222212122221221222112121112122112211122111221212221122211211111111111111111111111111", "positions_angstrom": [[9.808, 4.388, 6.073], [6.827, 3.411, 7.867], [9.628, 6.896, 12.035], [0.954, 9.727, 6.52], [6.502, 7.398, 5.524], [5.011, 6.904, 9.871], [3.035, 4.528, 9.31], [2.878, 5.903, 8.429], [8.56, 7.532, 9.855], [0.759, 0.532, 5.535], [5.803, 4.938, 6.076], [9.678, 7.114, 7.528], [1.702, 2.703, 14.913], [3.512, 8.566, 14.632], [9.866, 4.404, 7.688], [3.039, 8.378, 9.172], [9.041, 1.022, 12.053], [4.779, 7.23, 7.362], [6.358, 0.833, 6.508], [7.761, 0.182, 12.704], [8.28, 4.0, 5.679], [10.03, 7.358, 5.965], [0.396, 3.266, 5.58], [7.738, 0.859, 7.407], [6.217, 4.678, 10.241], [0.888, 8.255, 5.839], [6.811, 3.658, 6.27], [9.976, 7.014, 10.472], [2.311, 9.835, 11.218], [4.859, 0.7, 7.225], [10.472, 4.138, 9.192], [2.725, 7.36, 11.62], [5.637, 2.467, 12.957], [3.263, 0.778, 7.659], [5.835, 3.486, 9.182], [3.654, 4.891, 10.821], [3.914, 7.117, 8.705], [10.159, 9.804, 7.542], [5.388, 1.603, 11.576], [6.037, 6.415, 6.72], [4.265, 3.652, 8.686], [1.198, 5.883, 13.543], [5.886, 2.176, 10.139], [1.589, 3.803, 9.247], [5.129, 5.69, 10.924], [0.844, 1.93, 6.385], [7.196, 6.24, 7.878], [6.655, 10.052, 5.527], [10.175, 5.834, 5.399], [1.012, 1.465, 10.961], [10.328, 5.551, 9.95], [2.39, 1.992, 6.948], [0.625, 8.089, 10.185], [2.507, 0.845, 10.746], [7.415, 8.677, 5.922], [6.383, 0.325, 11.799], [9.682, 3.031, 10.116], [3.051, 0.947, 9.233], [9.21, 0.554, 8.054], [8.287, 7.394, 8.297], [9.89, 1.518, 10.739], [6.299, 2.237, 5.664], [8.869, 8.301, 5.277], [2.179, 8.389, 10.553], [10.222, 1.77, 7.585], [7.86, 9.11, 13.061], [7.492, 1.022, 14.105], [6.039, 1.701, 14.342], [7.6, 8.695, 7.564], [9.234, 0.499, 9.648], [2.43, 9.941, 7.189], [10.317, 6.633, 13.463], [2.948, 0.361, 16.347], [8.127, 6.402, 18.537], [7.901, 3.52, 17.792], [6.164, 9.103, 24.589], [8.677, 1.677, 17.993], [9.834, 7.893, 20.882], [2.666, 9.106, 24.591], [3.646, 6.013, 18.557], [9.665, 5.435, 20.71], [9.717, 9.346, 19.523], [4.763, 3.165, 19.362], [4.411, 6.7, 22.587], [1.162, 5.396, 18.807], [5.509, 6.72, 15.235], [4.409, 2.702, 24.163], [9.662, 6.664, 24.548], [0.913, 9.425, 22.778], [2.663, 3.851, 24.601], [4.226, 0.189, 18.961], [6.16, 1.41, 24.534], [0.128, 8.175, 14.161], [2.663, 10.54, 23.058], [0.905, 1.455, 22.578], [6.165, 10.541, 23.061], [4.409, 1.45, 22.578], [5.031, 0.41, 14.621], [9.664, 10.544, 23.064], [9.664, 9.108, 24.596], [0.882, 0.146, 18.968], [4.414, 9.423, 22.772], [7.913, 1.454, 22.582], [4.414, 7.956, 24.168], [0.806, 1.554, 20.433], [5.902, 3.162, 17.561], [0.91, 2.702, 24.168], [2.909, 4.079, 19.011], [6.158, 3.851, 24.591], [0.962, 6.696, 20.51], [7.987, 6.835, 20.507], [2.569, 9.532, 19.136], [7.916, 7.957, 24.168], [2.989, 8.535, 17.412], [6.161, 5.291, 23.067], [2.662, 5.292, 23.074], [4.384, 6.754, 20.377], [9.92, 1.565, 16.437], [0.914, 7.959, 24.173], [9.661, 1.412, 24.539], [3.91, 3.866, 16.973], [2.773, 8.038, 20.503], [6.176, 5.848, 20.882], [9.663, 5.294, 23.074], [7.916, 6.703, 22.586], [1.98, 6.863, 17.475], [9.897, 2.589, 19.326], [5.957, 0.343, 20.841], [7.914, 4.177, 22.781], [7.917, 9.425, 22.776], [2.732, 5.432, 20.905], [2.663, 6.664, 24.544], [9.804, 0.215, 20.943], [2.659, 1.409, 24.529], [0.912, 4.178, 22.786], [6.166, 6.661, 24.539], [6.301, 9.971, 19.054], [2.594, 0.281, 20.926], [4.408, 4.174, 22.776], [7.911, 2.705, 24.168], [9.66, 3.854, 24.6], [4.271, 1.502, 20.492], [2.463, 2.76, 20.475], [0.909, 6.705, 22.59], [9.522, 4.759, 18.494], [6.456, 7.214, 17.302], [8.978, 6.3, 14.335], [9.694, 8.066, 15.737], [0.062, 6.797, 16.666], [3.767, 1.43, 11.594], [3.183, 6.631, 13.413], [6.59, 1.377, 18.206], [2.89, 6.146, 15.808], [0.855, 2.704, 16.366], [0.036, 4.24, 16.544], [1.854, 2.707, 17.91], [10.21, 9.43, 16.594], [8.357, 10.227, 18.309], [5.993, 2.653, 15.634], [4.306, 4.58, 14.192], [5.489, 6.283, 12.392], [5.99, 5.164, 17.04], [7.877, 8.029, 15.881], [4.133, 9.777, 15.774], [5.409, 8.019, 19.188], [7.694, 8.736, 20.02], [7.132, 7.241, 13.642], [0.863, 8.044, 18.893], [5.545, 9.332, 16.912], [4.462, 5.204, 15.771]]}, "run_times": ["melt and quench of 2 cells with the learned potential PET-MAD, 64 runs (170 atoms): 2,502 to 6,261 s each on 4 vCPUs (AMD EPYC, Intel Xeon).", "r²SCAN relaxation, 128 runs (170 atoms): 121 to 1,230 s each on 16 vCPUs (AMD EPYC, Intel Xeon).", "HSE06 single point, 4 runs (170 atoms): 420 to 879 s each on 16 vCPUs (AMD EPYC)."]}